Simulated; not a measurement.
{"formula": "Tl3SbS3", "space_group": "R3m", "property": "point defect", "of": {"defect": "O on S's site"}, "method": {"name": "r²SCAN+rVV10 supercell at one k-point, searched from several starting structures in PBEsol, corrected for its size, and set against HSE06's band edges", "program": "VASP 6.6.1, with our DFT code for the band edges and the permittivity, and pydefect 0.10.1 for the correction"}, "notes": ["Charges from +2 to −2 were calculated, in a supercell of 56 atoms whose images lie 12.1 Å apart. There, at one mean-value k-point, away from Γ, VASP relaxed 18 defect structures with PBEsol, and then, with r²SCAN+rVV10, the best at each charge that the defect held. A relaxation stops, often at its first step in the second functional, once it is predicted to gain under 4 meV more in the first or 8 meV in the second, and that gain is counted. One that runs out of steps may have up to 50 meV left. The size correction (after Kumagai and Oba) uses a static permittivity of 18 to 24 by axis.", "O₂ is taken as no richer than at 1000 K and 1 bar, and all else is at 0 K.", "An electron that might trap itself beside it wasn't sought. Only the nearest neighbours are listed, so longer bonds may be left out.", "The remaining notes are on the crystal's structure and ground state.", "The gap in r²SCAN+rVV10 is typically 20 to 30% too narrow, by our tests.", "With spin–orbit coupling a gap in r²SCAN+rVV10 is usually too narrow, so it needn't be nearer the real one than the gap without."], "caution": "Some of these results are doubtful; see the notes after them.", "structure": {"cell": {"a": 9.525, "c": 7.39}, "sites": [["Tl", "9b", 0.128, 0.872, 0], ["Sb", "3a", 0, 0, 0.5694], ["S", "9b", 0.13, 0.87, 0.411]], "relaxed_in": "r²SCAN+rVV10", "starting_structure": "a calculated one from the Materials Project"}, "values": {"host_band_gap_eV": 1.93, "stable_charges": [0], "transition_levels": [], "formation_energy_with_fermi_level_at_valence_band_top_eV": {"+2": 0.93, "0": 0.57, "-2": 4.69}, "formation_energy_with_fermi_level_in_mid_gap_eV": 0.57, "growth_for_these_energies": {"favours_the_defect": "most", "chemical_potentials_from_elements_at_0_K_eV": {"O": -2.18, "S": -0.5}, "in_equilibrium_with": ["solid Tl₂S from the Materials Project", "solid Sb₂O₃ from the Materials Project"]}}, "ground_state": {"method": "r²SCAN+rVV10", "program": "our DFT code", "energy_above_hull_meV_per_atom": 0, "magnetic_order": "none"}, "notes_on_the_results": {"notes": ["Aligned by the mean electrostatic potential, HSE06's valence-band top lies 0.17 eV below r²SCAN+rVV10's, and its conduction-band bottom 0.18 eV above r²SCAN+rVV10's, whose gap is 1.58 eV with the supercell's settings. These values leave out spin–orbit coupling, which narrows the ground state's gap by 0.32 eV. Unless it is said below, a deep level stays put while those edges move, so its depth changes by that edge's shift.", "The defect is neutral at every Fermi level, with no level in the gap. No positive state was found to be stable in the gap (though the crossing (+2/0) lies only 0.18 eV inside the valence band). No negative state was found to be stable in the gap (though the crossing (0/−2) lies only 0.13 eV inside the conduction band).", "At a charge of 0, it has 1 Sb at 1.96 Å, where S had 1 Sb at 2.44 Å, and lies 0.6 Å off the site.", "At a charge of −2 it or the atoms near it can rearrange, but the best such structure that was found misses being stable by 0.25 eV where it comes nearest: it has 1 Sb at 2.04 Å and 2 Tl at 2.48 Å, where S had 1 Sb at 2.44 Å (of which 1 Sb is now 3.65 Å away), and lies 1.2 Å off the site, and 2 Tl atoms have moved 0.7 to 0.8 Å towards the defect's site.", "With the Fermi level at the valence-band top, the formation energy is 1.86 eV at a charge of +1. By these runs that charge is never stable, and in a larger cell the defect may not keep it."], "on_the_method": {"known_error": "This sort of defect wasn't checked systematically, but donors' levels deeper than 0.1 eV were 0.4 eV from measured ones on average, and anion vacancies' 0.6 eV; formation energies were 0.5 eV off for Schottky and Frenkel pairs, nearly all in halides, and a like calculation of neutral oxygen vacancies was 0.8 eV off."}}, "run_times": {"this_property": ["Our DFT code, r²SCAN single point, 2 runs (7 atoms): 7 s (54 k-points) and 9 s (6×6×6 k-mesh) on 4 vCPUs (AMD EPYC).", "Our DFT code, r²SCAN single point with band energies, 3 runs (7 atoms, 54 k-points): from 7 s (bands at 12 k-points) to 13 s (bands at 62 k-points) on 4 vCPUs (AMD EPYC), summing to 32 s.", "Our DFT code, HSE06 single point with band energies (7 atoms, 54 k-points, bands at 2 k-points): 30 s on 16 vCPUs (AMD EPYC).", "Our DFT code, r²SCAN single point with band energies (7 atoms, 100 k-points, bands at 4 k-points): 7 s on 4 vCPUs (AMD EPYC).", "Our DFT code, r²SCAN DFPT Γ-point phonons, permittivity and Born charges with their ground state (7 atoms, 100 k-points, further k-points of its own for the field's response): 26 s on 16 vCPUs (AMD EPYC).", "pydefect, finite-size charge corrections, 20 runs: 2 to 4 s each on 4 vCPUs (AMD EPYC), summing to 49 s.", "Its runs, timed or not, include those on the perfect crystal, and any on an element, but not those behind its hull of competing phases."]}}